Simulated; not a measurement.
{"formula": "Ge2OF4", "space_group": "Cc", "property": "dielectric response", "method": {"name": "r²SCAN perturbation theory for the field, and r²SCAN+rVV10 finite displacements for the vibrations, at 0 K", "program": "dft", "known_error": "In our tests against measurements, in r²SCAN, electronic permittivities of main-group and closed-shell compounds were typically 4% too high (65 crystals), and static ones under 20 were 4% off (85, mostly measured at room temperature)."}, "notes": ["The indices and the reflectance, at normal incidence, hold well below the gap and above the vibrations, and the polarisability is by Clausius and Mossotti's relation. A single permittivity is a mean over directions, and the single index and the reflectance follow from the mean electronic permittivity. The principal indices are listed lowest first, and the birefringence is their spread.", "Tensors have x along a and y in the plane of a and b, and a Born tensor is that of the atom at its site's listed position, with a row for each direction of the field. An element's sites are numbered in the structure's order.", "The listed frequencies are harmonic, at Γ and transverse, with each degenerate set given once. Stability away from Γ wasn't calculated.", "The static permittivity is for a cell that keeps its shape, so it leaves out any part from a piezoelectric strain.", "The remaining notes are on the crystal's structure and ground state.", "The gap of a halide in r²SCAN+rVV10 is typically 25 to 35% too narrow, by our tests."], "caution": "Some of these results are doubtful; see the notes after them.", "values": {"static_permittivity": 6.18, "electronic_permittivity": 2.4, "ionic_permittivity": 3.78, "refractive_index": 1.55, "principal_refractive_indices": [1.525, 1.551, 1.568], "birefringence": 0.043, "reflectance_below_the_gap": 0.046, "electronic_polarisability_Å3_per_formula_unit": 8.67, "static_permittivity_tensor": [[5.15, 0, -1.21], [0, 6.44, 0], [-1.21, 0, 6.95]], "electronic_permittivity_tensor": [[2.39, 0, -0.04], [0, 2.46, 0], [-0.04, 0, 2.35]], "born_charges_e": [{"site": "Ge1", "mean": 2.34, "tensor": [[2.21, 0.27, -0.04], [-0.05, 2.5, 0.12], [-0.25, 0.02, 2.3]]}, {"site": "Ge2", "mean": 3.35, "tensor": [[3.42, 0.11, 0.15], [-0.15, 3.66, 0.18], [0.37, 0.09, 2.97]]}, {"site": "O", "mean": -1.53, "tensor": [[-1.72, -0.81, -0.43], [-1.04, -1.9, -0.51], [-0.4, -0.35, -0.98]]}, {"site": "F1", "mean": -0.88, "tensor": [[-0.96, -0.09, 0.29], [-0.03, -0.75, -0.09], [0.21, -0.06, -0.92]]}, {"site": "F2", "mean": -1.0, "tensor": [[-0.66, 0.16, -0.13], [0.19, -1.54, 0.43], [-0.17, 0.4, -0.79]]}, {"site": "F3", "mean": -1.25, "tensor": [[-1.23, 0.49, 0.35], [0.42, -1.07, -0.82], [0.42, -0.95, -1.45]]}, {"site": "F4", "mean": -1.04, "tensor": [[-1.06, -0.39, -0.18], [-0.15, -0.91, -0.21], [-0.17, -0.32, -1.14]]}], "infrared_active_frequencies_cm-1": [28, 35, 43, 44, 60, 84, 87, 95, 100, 114, 129, 134, 150, 158, 191, 195, 216, 219, 231, 239, 243, 247, 268, 268, 298, 310, 344, 411, 419, 451, 452, 660, 665, 710, 717, 726, 733, 906, 934], "permittivity_that_each_adds": [0.3, 0.16, 0.08, 0.04, 0.39, 0.07, 0.01, 0.01, 0.07, 0.0, 0.13, 0.01, 0.14, 0.08, 0.14, 0.14, 0.29, 0.18, 0.01, 0.59, 0.1, 0.0, 0.03, 0.2, 0.11, 0.02, 0.01, 0.11, 0.08, 0.01, 0.0, 0.02, 0.07, 0.01, 0.01, 0.04, 0.04, 0.05, 0.05], "other_optical_frequencies_cm-1": [], "highest_polar_longitudinal_frequency_cm-1": 969}, "structure": {"cell": {"a": 5.458, "b": 18.703, "c": 5.25, "beta": 121.46}, "sites": [["Ge", "4a", 0, 0.0539, 0], ["Ge", "4a", 0.0361, 0.335, 0.6985], ["O", "4a", 0.249, 0.1264, 0.1844], ["F", "4a", 0.0463, 0.3283, 0.3803], ["F", "4a", 0.1176, 0.253, 0.8659], ["F", "4a", 0.2304, 0.0105, 0.8584], ["F", "4a", 0.3431, 0.3844, 0.9287]], "relaxed_in": "r²SCAN+rVV10", "starting_structure": "a calculated one from the Alexandria database"}, "ground_state": {"method": "r²SCAN+rVV10", "program": "dft", "energy_above_hull_meV_per_atom": 121, "magnetic_order": "none"}, "notes_on_the_results": {"notes": ["Of the 3.78 that the ions add to the mean permittivity, 0.59 comes from the vibration at 239 cm⁻¹ (kinetic energy 41% F, 36% O and 23% Ge) and 0.39 from that at 60 cm⁻¹ (52% Ge and 45% F). The lowest vibration that adds 0.1 or more is at 28 cm⁻¹ (49% Ge, 35% F and 17% O), and adds 0.30. The polar vibrations' mean frequency, weighted by what each adds and taken over inverse squares, is 70 cm⁻¹.", "The lowest optical vibration's kinetic energy is 49% Ge, 35% F and 17% O, and the highest one's 87% O and 12% Ge.", "The stiffness against its softest strain is too small, or too uncertain, to tell whether the structure is mechanically stable.", "The remaining notes are on the crystal's structure and ground state.", "The crystal's relaxation moved far from the starting structure."]}, "run_times": {"this_property": ["r²SCAN+rVV10 finite-difference Γ-point phonons with their ground state (14 atoms, 48 k-points): 3.2 min on 16 vCPUs (Intel Xeon).", "r²SCAN DFPT permittivity and Born charges with their ground state (14 atoms, 48 k-points, further k-points of its own for the field's response): 11 s on 16 vCPUs (AMD EPYC).", "Together these used 55 vCPU-minutes."]}}